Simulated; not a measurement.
{"material": "amorphous SiO₂/largely crystalline HfO₂ with an oxide layer of 75% Dy and 25% Ce", "family": "dipole layers between amorphous silica and largely crystalline hafnia", "design": {"dopant": "Ce", "codopant": "Dy", "share": 75}, "added_cations_1e14_per_cm2": {"Ce": 1.81, "Dy": 5.44}, "method": "Learned potentials made this structure. NEP89 quenched the two films, and PET-MAD relaxed them, and then, with every mass set to 25 u, melted the middle of the stack at 5000 K, held it at 3200 K for 4.5 ps, cooled it to 1400 K in 9 ps and then to 100 K, and relaxed it. r²SCAN in our DFT code at 500 eV (PAW, Γ point, dipole correction) then relaxed it for up to 12 steps, towards 0.12 eV/Å. Atoms tagged 0 stayed where the potentials put them, and those tagged 2 moved as one body. The undoped stacks' and crystalline oxides' values were calculated beforehand in our DFT code, with the same PAW files. A threshold shift is the vacuum step of a blank, which is the same stack with a layer of HfO₂, less this stack's. The learned potential is poor for open 4f shells, so it melted Y in place of Dy, and only the DFT relaxation tells the two apart. There Dy is trivalent, with its 4f electrons held in the core, so their levels are left out of the gap.", "check_against_measurements": "This method missed its check: for six elements, differences between mean shifts were 0.32 V off, where 0.25 was allowed and predicting no change gives 0.44. That supports a large change's direction, and not its size. The other quantities are unchecked. No measured shift was compared for Ce. Measured with Dy alone, in other stacks: about −0.25 V from a 1 nm cap, of which an unknown share reached the interface (Van Elshocht et al., Journal of Vacuum Science and Technology B 27, 209, 2009).", "limits": "There is no silicon channel, gate metal or fixed charge, and the layer was put at the interface by hand. The potentials have no explicit long-range electrostatics. PET-MAD's energies favour large dipoles more than r²SCAN's do, so it probably exaggerates differences between layers. The slab's free faces can set its gap. The melt's height is fixed by an assumed volume for each oxide, which the added thickness mostly repeats.", "note": "This is one small glass. Its step scatters from glass to glass by 0.6 to 1.2 V, depending on the layer, so only the mean of many is a prediction. A state's shares are as our DFT code divides it among the atoms, and another division would give other shares.", "caution": "Some of these results are doubtful; see the notes after them.", "zero_of_the_shifts": "The blank only adds HfO₂ to HfO₂, which should shift nothing, yet its vacuum step lies 0.26 ± 0.05 V from that of the stack with no layer, for an unknown cause. So the zero of these shifts is unsure by about that much, and those from the blank were mostly more negative than the measured ones.", "threshold_shift_of_all_cells_V": {"mean": -0.515, "standard_error": 0.065, "cells": 123, "mean_from_the_stack_with_no_layer": -0.246}, "r2SCAN": {"vacuum_step_hafnia_less_silica_eV": -1.484, "slab_gap_eV": 1.664, "highest_filled_state_shares": {"O": 0.95, "Si": 0.01, "Hf": 0.02, "Ce": 0.0, "Dy": 0.02}, "lowest_empty_state_shares": {"O": 0.05, "Si": 0.0, "Hf": 0.0, "Ce": 0.95, "Dy": 0.0}, "threshold_shift_V": -0.142, "largest_force_left_eV_per_angstrom": 0.097, "dopants": {"Ce": {"effective_coordination_number": 5.55, "oxygen_bond_angstrom": 2.273, "share_of_its_oxygens_on_Si": 0.69, "share_of_its_oxygens_on_Hf": 0.23}, "Dy": {"effective_coordination_number": 6.08, "oxygen_bond_angstrom": 2.307, "share_of_its_oxygens_on_Si": 0.59, "share_of_its_oxygens_on_Hf": 0.56}}, "Si_O_Si_bridges": 38, "oxygens_on_one_Si": 20, "O_O_bonds": 0}, "structure_from_the_learned_potentials": {"cell_angstrom": [10.5, 10.5, 29.0], "elements": "O Si O O O O O O O O O O O Si Si Si O O Si Si O O O O Si Si O Si Si O Si O Si O O O O Si O Si Si O O O Si O O O O O Si O O O O O O O Si O Si O Si O O Si Si Si Si O O O O Hf O O O Hf O O O Hf O O Hf O O Hf Hf O O Hf O O O O Hf O O O O Hf Hf O Hf O Hf Hf O Hf O O O Hf O O Hf O O Hf O O O Hf Hf O Hf O O O O Hf Hf O O Hf O O O O O Hf O O O O Ce O Dy O Dy O Dy Dy O O Ce O Dy O O O O O Dy", "tags": "100110001110111100110010000011100110110001111101011010011110000111001100121121222111221122211111122121222221211212221121221121112212211221112221111111111111111111111", "positions_angstrom": [[4.074, 9.118, 16.404], [8.002, 7.991, 6.003], [7.133, 3.147, 7.374], [7.817, 6.63, 9.544], [10.442, 6.946, 11.63], [8.863, 3.274, 5.466], [6.727, 7.056, 5.616], [1.797, 2.548, 8.452], [8.002, 4.533, 14.079], [3.036, 3.791, 14.535], [2.312, 5.721, 10.972], [3.029, 1.208, 6.538], [0.341, 9.793, 11.896], [7.362, 3.38, 15.056], [10.301, 1.634, 14.733], [3.633, 8.375, 15.031], [7.755, 9.486, 5.341], [6.931, 1.698, 5.117], [4.279, 2.819, 14.996], [3.312, 6.324, 9.824], [6.109, 5.636, 7.749], [7.339, 0.576, 7.477], [0.407, 2.422, 10.558], [2.779, 5.827, 8.354], [5.842, 5.8, 6.162], [6.678, 1.872, 8.244], [9.803, 2.257, 7.921], [6.895, 0.259, 5.918], [4.506, 9.025, 9.543], [0.079, 4.46, 12.078], [10.274, 2.855, 11.978], [10.271, 7.116, 8.134], [10.006, 3.238, 6.603], [3.274, 7.956, 9.861], [6.179, 2.03, 12.154], [5.298, 10.439, 5.92], [7.234, 4.384, 11.181], [7.247, 2.766, 11.244], [10.113, 4.796, 7.049], [2.876, 5.554, 6.754], [8.895, 7.682, 8.792], [7.176, 2.074, 9.746], [5.591, 3.85, 14.904], [5.779, 8.081, 9.098], [6.453, 8.108, 14.161], [0.378, 2.125, 13.289], [8.03, 8.326, 7.587], [4.903, 5.873, 10.009], [1.516, 6.285, 6.17], [4.836, 8.581, 13.934], [10.428, 9.768, 10.421], [4.183, 9.732, 8.086], [9.875, 0.052, 14.8], [0.881, 2.665, 5.954], [4.234, 6.1, 6.031], [9.284, 8.823, 9.875], [2.313, 9.192, 14.572], [4.798, 9.95, 10.811], [1.043, 5.841, 12.015], [3.01, 3.944, 6.561], [10.464, 6.344, 6.71], [6.355, 4.455, 5.346], [4.367, 0.51, 7.124], [8.734, 2.421, 11.877], [0.431, 0.248, 9.258], [6.153, 6.514, 9.132], [2.219, 2.569, 6.873], [7.271, 3.165, 5.761], [0.444, 1.898, 9.052], [4.079, 1.364, 14.267], [9.401, 7.14, 5.704], [5.075, 1.674, 8.026], [7.5, 9.922, 20.034], [9.162, 10.065, 23.455], [4.08, 2.027, 20.0], [0.282, 9.879, 19.713], [5.662, 8.601, 22.062], [9.018, 5.862, 19.763], [2.162, 0.824, 21.875], [2.163, 3.349, 22.064], [7.413, 0.858, 23.831], [7.319, 8.437, 18.637], [1.627, 4.268, 18.863], [7.336, 4.697, 19.994], [7.411, 7.482, 22.352], [3.911, 6.109, 23.823], [3.594, 6.783, 15.318], [3.58, 3.375, 18.419], [2.163, 10.066, 23.457], [3.913, 8.917, 23.883], [9.16, 0.818, 21.872], [5.742, 0.633, 19.671], [7.461, 2.011, 20.238], [2.062, 1.891, 18.154], [2.158, 9.809, 17.967], [9.187, 1.827, 18.013], [7.483, 3.243, 18.502], [3.913, 0.859, 23.827], [2.163, 8.599, 22.064], [5.633, 7.009, 18.201], [5.663, 6.075, 21.87], [2.231, 5.98, 19.754], [3.912, 2.234, 22.356], [9.162, 3.344, 22.067], [5.662, 4.818, 23.452], [7.409, 3.668, 23.882], [3.911, 7.485, 22.354], [0.36, 3.116, 17.69], [7.411, 8.916, 23.879], [3.876, 8.59, 18.444], [4.049, 2.338, 16.572], [0.414, 3.666, 23.882], [8.796, 6.963, 18.056], [5.663, 10.067, 23.455], [9.164, 8.596, 22.064], [0.41, 6.107, 23.832], [9.196, 0.628, 19.727], [3.845, 10.019, 19.872], [9.166, 6.068, 21.871], [1.998, 0.553, 19.704], [2.157, 6.073, 21.873], [3.913, 3.668, 23.882], [6.753, 1.814, 15.059], [2.133, 5.306, 15.372], [0.412, 7.479, 22.357], [7.534, 4.177, 16.542], [5.575, 5.727, 19.805], [0.34, 6.87, 20.073], [0.413, 8.915, 23.883], [7.412, 6.11, 23.823], [5.732, 9.586, 18.257], [2.162, 4.817, 23.455], [7.411, 2.231, 22.357], [3.352, 4.868, 16.98], [3.84, 4.736, 20.003], [0.413, 2.23, 22.356], [5.662, 3.351, 22.061], [7.038, 9.634, 14.315], [9.408, 4.267, 18.629], [0.365, 1.896, 20.226], [5.665, 0.825, 21.875], [9.162, 4.816, 23.456], [0.41, 0.856, 23.827], [6.718, 7.173, 15.473], [5.579, 4.198, 18.287], [2.312, 7.222, 18.212], [8.281, 5.94, 12.284], [0.908, 1.868, 15.906], [0.275, 8.434, 13.874], [1.513, 6.166, 13.548], [5.341, 0.24, 12.804], [8.752, 9.617, 17.734], [0.367, 8.317, 17.978], [5.387, 5.589, 16.396], [3.95, 7.27, 20.212], [6.481, 1.535, 17.973], [7.844, 0.407, 16.101], [0.234, 7.515, 15.966], [9.062, 6.008, 15.845], [6.754, 7.386, 12.746], [0.417, 4.6, 16.248], [8.992, 2.465, 15.249], [9.109, 7.008, 13.94], [7.397, 7.206, 20.249], [2.721, 0.566, 16.164]]}, "structure_after_r2SCAN": {"cell_angstrom": [10.5, 10.5, 29.0], "elements": "O Si O O O O O O O O O O O Si Si Si O O Si Si O O O O Si Si O Si Si O Si O Si O O O O Si O Si Si O O O Si O O O O O Si O O O O O O O Si O Si O Si O O Si Si Si Si O O O O Hf O O O Hf O O O Hf O O Hf O O Hf Hf O O Hf O O O O Hf O O O O Hf Hf O Hf O Hf Hf O Hf O O O Hf O O Hf O O Hf O O O Hf Hf O Hf O O O O Hf Hf O O Hf O O O O O Hf O O O O Ce O Dy O Dy O Dy Dy O O Ce O Dy O O O O O Dy", "tags": "100110001110111100110010000011100110110001111101011010011110000111001100121121222111221122211111122121222221211212221121221121112212211221112221111111111111111111111", "positions_angstrom": [[4.017, 9.238, 15.975], [8.002, 7.991, 6.003], [7.133, 3.147, 7.374], [7.825, 6.639, 9.528], [10.397, 6.902, 11.441], [8.863, 3.274, 5.466], [6.727, 7.056, 5.616], [1.797, 2.548, 8.452], [7.828, 4.425, 13.744], [2.794, 3.993, 14.291], [2.306, 5.682, 10.895], [3.029, 1.208, 6.538], [0.433, 9.736, 11.777], [7.092, 3.25, 14.632], [10.082, 1.436, 14.46], [3.521, 8.389, 14.675], [7.755, 9.486, 5.341], [6.931, 1.698, 5.117], [3.962, 2.914, 14.589], [3.325, 6.329, 9.802], [6.109, 5.636, 7.749], [7.339, 0.576, 7.477], [0.322, 2.367, 10.494], [2.779, 5.827, 8.354], [5.842, 5.8, 6.162], [6.678, 1.872, 8.244], [9.803, 2.257, 7.921], [6.895, 0.259, 5.918], [4.517, 9.022, 9.526], [0.079, 4.435, 11.999], [10.204, 2.853, 11.884], [10.271, 7.116, 8.134], [10.006, 3.238, 6.603], [3.284, 7.959, 9.863], [6.038, 2.228, 11.99], [5.298, 10.439, 5.92], [7.153, 4.44, 10.828], [7.184, 2.853, 11.101], [10.113, 4.796, 7.049], [2.876, 5.554, 6.754], [8.895, 7.682, 8.792], [7.235, 1.986, 9.717], [5.381, 3.795, 14.464], [5.779, 8.064, 9.092], [6.275, 8.058, 13.766], [0.288, 2.004, 13.117], [8.03, 8.326, 7.587], [4.896, 5.865, 10.003], [1.516, 6.285, 6.17], [4.664, 8.516, 13.516], [10.491, 9.745, 10.313], [4.183, 9.732, 8.086], [9.677, -0.145, 14.496], [0.881, 2.665, 5.954], [4.234, 6.1, 6.031], [9.274, 8.864, 9.829], [2.154, 9.155, 14.282], [4.812, 10.001, 10.743], [1.013, 5.814, 11.87], [3.01, 3.944, 6.561], [10.464, 6.344, 6.71], [6.355, 4.455, 5.346], [4.367, 0.51, 7.124], [8.636, 2.562, 11.818], [0.498, 0.217, 9.157], [6.152, 6.497, 9.137], [2.219, 2.569, 6.873], [7.271, 3.165, 5.761], [0.451, 1.864, 9.002], [3.738, 1.469, 13.848], [9.401, 7.14, 5.704], [5.075, 1.674, 8.026], [7.346, 9.762, 19.604], [9.016, 9.93, 22.984], [3.97, 1.903, 19.589], [0.128, 9.73, 19.308], [5.516, 8.467, 21.59], [8.867, 5.722, 19.316], [2.016, 0.69, 21.404], [2.017, 3.215, 21.592], [7.266, 0.724, 23.359], [7.168, 8.285, 18.186], [1.454, 4.11, 18.519], [7.183, 4.568, 19.571], [7.265, 7.348, 21.88], [3.764, 5.974, 23.351], [3.48, 6.839, 15.129], [3.434, 3.268, 18.04], [2.016, 9.932, 22.985], [3.767, 8.782, 23.411], [9.014, 0.684, 21.4], [5.585, 0.489, 19.238], [7.296, 1.856, 19.778], [1.98, 1.745, 17.761], [1.975, 9.675, 17.517], [8.958, 1.665, 17.589], [7.301, 3.123, 18.09], [3.766, 0.724, 23.355], [2.016, 8.465, 21.593], [5.507, 6.889, 17.75], [5.517, 5.941, 21.398], [2.106, 5.847, 19.287], [3.766, 2.099, 21.884], [9.016, 3.21, 21.595], [5.516, 4.684, 22.98], [7.263, 3.534, 23.41], [3.764, 7.35, 21.882], [0.194, 2.909, 17.396], [7.265, 8.782, 23.407], [3.724, 8.494, 17.96], [3.84, 2.375, 16.155], [0.267, 3.531, 23.41], [8.649, 6.806, 17.59], [5.517, 9.933, 22.984], [9.018, 8.461, 21.592], [0.263, 5.972, 23.36], [9.018, 0.45, 19.274], [3.684, 9.89, 19.404], [9.019, 5.934, 21.399], [1.836, 0.392, 19.257], [2.01, 5.938, 21.401], [3.766, 3.534, 23.41], [6.473, 1.686, 14.614], [1.857, 5.496, 15.297], [0.265, 7.345, 21.885], [7.319, 3.995, 16.134], [5.42, 5.6, 19.353], [0.194, 6.744, 19.586], [0.266, 8.781, 23.411], [7.265, 5.975, 23.351], [5.604, 9.447, 17.846], [2.015, 4.682, 22.983], [7.265, 2.097, 21.885], [3.177, 4.905, 16.776], [3.7, 4.613, 19.63], [0.266, 2.096, 21.884], [5.516, 3.216, 21.589], [6.846, 9.586, 13.983], [9.214, 4.119, 18.198], [0.191, 1.78, 19.696], [5.518, 0.69, 21.403], [9.016, 4.682, 22.984], [0.264, 0.722, 23.355], [6.484, 7.107, 15.067], [5.42, 4.078, 17.875], [2.16, 7.131, 17.772], [8.228, 5.908, 12.042], [0.635, 1.654, 15.678], [0.199, 8.292, 13.558], [1.443, 6.265, 13.363], [5.279, 0.393, 12.672], [8.618, 9.471, 17.325], [0.22, 8.18, 17.591], [5.189, 5.517, 15.968], [3.818, 7.156, 19.735], [6.282, 1.4, 17.522], [7.609, 0.323, 15.765], [0.342, 7.087, 15.657], [8.939, 5.718, 15.542], [6.699, 7.377, 12.368], [0.238, 4.376, 15.946], [8.728, 2.252, 14.861], [8.98, 6.929, 13.758], [7.264, 7.065, 19.786], [2.567, 0.548, 15.767]]}, "notes_on_the_results": {"known_limit": "Where our DFT code holds a lanthanide's 4f shell in the core, it uses pslibrary's PAW files with an added f projector. That projector was set by agreement with VASP, so a repeat in VASP isn't wholly independent. "}, "run_times": ["melt and quench of 2 cells with the learned potential PET-MAD, 64 runs (165 atoms): 2,135 to 6,013 s each on 4 vCPUs (AMD EPYC, Intel Xeon).", "r²SCAN relaxation in our DFT code, 128 runs (165 atoms): 300 to 4,334 s each on 16 vCPUs (AMD EPYC, Intel Xeon).", "HSE06 single point in our DFT code, 4 runs (165 atoms): 596 to 1,143 s each on 16 vCPUs (AMD EPYC, Intel Xeon)."]}